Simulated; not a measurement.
{"formula": "Cs3Li2Br5", "space_group": "Imm2", "property": "relaxed structure and formation energy", "method": {"name": "r²SCAN+rVV10", "program": "dft"}, "notes": ["A learned potential took the relaxation's first steps, and DFT finished it. No distortion of lower symmetry was looked for, except any that an order of spins or orbitals brings, so the crystal may be unstable against one.", "The hull is built from a list of measured and predicted phases of these elements, in the same method. Most of those were relaxed by a learned potential and then loosely by DFT, which in a few left the potential's cell as it was.", "A label such as Cs1 counts that element's sites, in the structure's order.", "The formation energy is relative to bcc Cs, bcc Li and solid Br₂.", "Our list of phases has no other structure of this formula, so none was compared.", "The gap of a halide in r²SCAN+rVV10 is typically 25 to 35% too narrow, by our tests."], "structure": {"cell": {"a": 4.355, "b": 25.077, "c": 6.039}, "sites": [["Cs", "2a", 0, 0, 0], ["Cs", "4d", 0, 0.1211, 0.4972], ["Li", "4d", 0, 0.2838, 0.4681], ["Br", "2b", 0, 0.5, 0.0012], ["Br", "4d", 0, 0.2637, 0.055], ["Br", "4d", 0, 0.3824, 0.5045]], "relaxed_in": "r²SCAN+rVV10", "before_relaxation": {"source": "a calculated one from the Alexandria database", "space_group": "Imm2", "cell": {"a": 4.433, "b": 25.723, "c": 6.268}, "sites": [["Cs", "2a", 0, 0, 0], ["Cs", "4d", 0, 0.1227, 0.4963], ["Li", "4d", 0, 0.2847, 0.4716], ["Br", "2b", 0, 0.5, 0.0024], ["Br", "4d", 0, 0.2615, 0.0728], ["Br", "4d", 0, 0.3818, 0.5077]]}}, "values": {"formation_energy_eV_per_atom": -1.931, "energy_above_hull_meV_per_atom": 0, "cohesive_energy_eV_per_atom": 3.23, "band_gap_eV": 5.1, "gap_is_direct": true, "least_direct_gap_eV": 5.1, "density_g_per_cm3": 4.09, "volume_Å3_per_atom": 32.97, "magnetic_order": "none", "dimensions_of_bonding": 3, "is_polar": true, "nearest_neighbours_Å": {"Li–Br": 2.48, "Cs–Br": 3.63}, "neighbours": {"Cs1": "8 Br (4 at 3.67, 2 at 3.72 and 2 at 3.73 Å) [CsBr₈ cube]", "Cs2": "8 Br at 3.63 to 3.76 Å [CsBr₈ cube; 1 more Br at 4.46 Å]", "Li": "4 Br (1 at 2.48, 2 at 2.54 and 1 at 2.55 Å) [LiBr₄, with angles of 96, 106, 117 and 118°]", "Br1": "8 Cs (2 at 3.72, 2 at 3.73 and 4 at 3.74 Å)", "Br2": "3 Li (2 at 2.54 and 1 at 2.55 Å) and 2 Cs at 3.63 Å", "Br3": "1 Li at 2.48 Å and 6 Cs (2 at 3.67, 2 at 3.69 and 2 at 3.76 Å)"}, "lowest_mixture_of_other_formulas": [{"formula": "CsBr", "space_group": "Pm-3m", "share_of_atoms": 0.6, "formation_energy_eV_per_atom": -2.06, "structure_is_from": "the Materials Project"}, {"formula": "LiBr", "space_group": "Fm-3m", "share_of_atoms": 0.4, "formation_energy_eV_per_atom": -1.736, "structure_is_from": "the Materials Project"}], "energy_above_that_mixture_meV_per_atom": -1}, "notes_on_the_results": {"notes": ["Through its 4 Br, Li shares corners with 6 Li (Li–Br–Li 107 to 118°). That count leaves out Cs.", "No moments survive from a start with parallel spins.", "The band gap is direct, at Γ."], "on_the_method": {"known_error": "On compounds with a large volume per atom in our tests, it missed measured formation enthalpies by 0.06 eV per atom and volumes by 1.7% on average. Its competing phases and elements may have used any of our builds. Put on one zero, their energies agreed within 0.13 meV per atom in nine of ten, but about one magnetic run in fifty ended in another state."}}, "run_times": {"relaxation_and_ground_state": ["The learned potential PET-MAD, first guess at the structure, which DFT may not use (10 atoms): 6 s on 4 vCPUs (AMD EPYC).", "r²SCAN+rVV10 single point, 2 runs (10 atoms): 18 s (120 k-points) and 21 s (36 k-points, spin-polarised) on 4 vCPUs (Intel Xeon).", "r²SCAN+rVV10 relaxation (10 atoms, 36 k-points, 6 steps): 16 s on 4 vCPUs (Intel Xeon).", "r²SCAN+rVV10 single point with band energies (10 atoms, 36 k-points, bands at 50 k-points): 9 s on 16 vCPUs (Intel Xeon).", "r²SCAN+rVV10 single point with band energies (10 atoms, 36 k-points, bands at 4 k-points): 13 s on 4 vCPUs (Intel Xeon).", "Together these used 7.3 vCPU-minutes."]}}